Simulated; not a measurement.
{"formula": "As2Se3", "space_group": "C2/m", "property": "infrared spectrum", "method": {"name": "r²SCAN+rVV10, from the harmonic vibrations at Γ and the Born charges, with the response to a field in r²SCAN", "program": "dft", "known_error": "In our tests of r²SCAN on 200 measured infrared and Raman lines of 41 crystals, half of the frequencies were within 1.6% and nine in ten within 7%, soft ones worst, but no intensity was compared with a measurement."}, "notes": ["By symmetry, the optical modes are 10Ag + 5Bg, seen in Raman spectra alone; and 4Au + 8Bu, seen in infrared spectra alone.", "The lines are at their harmonic, transverse frequencies. Stability away from Γ wasn't calculated. Only some are described one by one, mostly the strongest. Intensities are areas, averaged over directions and for a mole of the formula as it's written. A relative one has the largest as 100. Brackets give the direction of the field that is absorbed. Only the main shares of the kinetic energy are given. A line with no motion named may still stretch bonds.", "The remaining notes are on the crystal's structure and ground state.", "The measured crystal that matches it was made under high pressure, and may be only metastable at normal pressure.", "A real form can lie above another if it is made at high pressure or temperature. DFT can also misrank two forms, as r²SCAN puts rutile above anatase, and hcp Co above bcc."], "caution": "The crystal's structure or ground state is in some doubt; see the notes after the results.", "structure": {"cell": {"a": 13.679, "b": 3.734, "c": 9.502, "beta": 94.74}, "sites": [["As", "4i", 0.1154, 0, 0.4328], ["As", "4i", 0.2955, 0, 0.8623], ["Se", "4i", 0.1309, 0, 0.9661], ["Se", "4i", 0.2728, 0, 0.3346], ["Se", "4i", 0.4665, 0, 0.7111]], "relaxed_in": "r²SCAN+rVV10", "starting_structure": "a measured one from the Crystallography Open Database"}, "values": {"infrared_active_lines": 12, "strongest_line_cm-1": 91, "its_intensity_km_per_mol": 1113, "total_intensity_km_per_mol": 2858, "highest_polar_longitudinal_frequency_cm-1": 255, "lines": [{"frequency_cm-1": 45, "symmetry": "Bu (⊥ b)", "relative_intensity": 12, "raman_active": false, "kinetic_energy": "Se 61%, As 39%"}, {"frequency_cm-1": 69, "symmetry": "Au (∥ b)", "relative_intensity": 12, "raman_active": false, "kinetic_energy": "As 63%, Se 37%"}, {"frequency_cm-1": 91, "symmetry": "Au (∥ b)", "relative_intensity": 100, "raman_active": false, "kinetic_energy": "Se 61%, As 39%", "motion": "stretches As–Se"}, {"frequency_cm-1": 92, "symmetry": "Bu (⊥ b)", "relative_intensity": 27, "raman_active": false, "kinetic_energy": "Se 60%, As 40%"}, {"frequency_cm-1": 123, "symmetry": "Bu (⊥ b)", "relative_intensity": 39, "raman_active": false, "kinetic_energy": "Se 70%, As 30%"}, {"frequency_cm-1": 141, "symmetry": "Au (∥ b)", "relative_intensity": 22, "raman_active": false, "kinetic_energy": "Se 87%"}, {"frequency_cm-1": 153, "symmetry": "Au (∥ b)", "relative_intensity": 9, "raman_active": false, "kinetic_energy": "Se 54%, As 46%", "motion": "stretches As–Se"}, {"frequency_cm-1": 184, "symmetry": "Bu (⊥ b)", "relative_intensity": 18, "raman_active": false, "kinetic_energy": "Se 75%, As 25%"}, {"frequency_cm-1": 247, "symmetry": "Bu (⊥ b)", "relative_intensity": 9, "raman_active": false, "kinetic_energy": "As 61%, Se 39%", "motion": "stretches As–Se"}, {"frequency_cm-1": 251, "symmetry": "Bu (⊥ b)", "relative_intensity": 0, "raman_active": false, "kinetic_energy": "As 60%, Se 40%", "motion": "stretches As–Se"}], "all_absorbing_lines_cm-1": [45, 69, 91, 92, 123, 136, 141, 153, 184, 217, 247, 251], "their_relative_intensities": [12, 12, 100, 27, 39, 9, 22, 9, 18, 0, 9, 0]}, "ground_state": {"method": "r²SCAN+rVV10", "program": "dft", "energy_above_hull_meV_per_atom": 14, "magnetic_order": "none"}, "notes_on_the_results": {"notes": ["The Born charges, as means over directions and each element's atoms, are 4.13 for As and −2.76 for Se.", "The remaining notes are on the crystal's structure and ground state.", "The crystal lies 14 meV per atom above another structure of this formula, a measured one (COD 9011471) in space group P2_1/c, whose strongest bonds, judged by their lengths, form layers.", "At its size, the gap in r²SCAN+rVV10 is typically 20 to 40% too narrow, by our tests, and can be under half the real one."]}, "run_times": {"this_property": ["r²SCAN+rVV10 finite-difference Γ-point phonons with their ground state (10 atoms, 108 k-points): 9.4 min on 16 vCPUs (Intel Xeon).", "r²SCAN DFPT permittivity and Born charges with their ground state (10 atoms, 108 k-points, 240-point k-mesh for the field's response in a reduced basis): 2.5 min on 16 vCPUs (AMD EPYC).", "r²SCAN DFPT permittivity and Born charges with their ground state (10 atoms, 432 k-points, 1,600-point k-mesh for the field's response in a reduced basis): 14 min on 32 vCPUs (Intel Xeon).", "Together these used 10 vCPU-hours."]}}